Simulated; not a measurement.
{"formula": "Ba2YInSe5", "space_group": "Cmc2_1", "property": "band gap under pressure", "method": {"name": "r²SCAN+rVV10, from cells of slightly less and more volume with the shape and atoms relaxed, at 0 K", "program": "dft", "known_error": "In our tests of r²SCAN on nine mostly stiff crystals without moments, the gap's dE/d ln V was on average 1.0 eV from the measured one and its dE/dP 7 meV per GPa, though a soft crystal's error per GPa can be many times that."}, "notes": ["The remaining notes are on the crystal's structure and ground state.", "The gap in r²SCAN+rVV10 is typically 20 to 30% too narrow, by our tests."], "caution": "Some of these results are doubtful; see the notes after them.", "values": {"gap_slope_with_pressure_meV_per_GPa": -17.0, "gap_slope_with_log_volume_eV": 0.67, "least_direct_gap_slope_with_log_volume_eV": 0.67, "hydrostatic_bulk_modulus_GPa": 39.6}, "structure": {"cell": {"a": 4.27, "b": 18.811, "c": 13.322}, "sites": [["Ba", "4a", 0, 0.1172, 0], ["Ba", "4a", 0, 0.1325, 0.3679], ["Y", "4a", 0, 0.2107, 0.6639], ["In", "4a", 0, 0.4482, 0.2449], ["Se", "4a", 0, 0.05, 0.6314], ["Se", "4a", 0, 0.291, 0.0238], ["Se", "4a", 0, 0.3129, 0.3127], ["Se", "4a", 0, 0.3568, 0.6813], ["Se", "4a", 0, 0.4948, 0.9163]], "relaxed_in": "r²SCAN+rVV10", "starting_structure": "a measured one from the Crystallography Open Database"}, "ground_state": {"method": "r²SCAN+rVV10", "program": "dft", "energy_above_hull_meV_per_atom": 0, "band_gap_eV": 1.58, "magnetic_order": "none"}, "notes_on_the_results": {"notes": ["With 2% less and more volume (steps of 0.02 in ln V), and the shape and atoms relaxed, the pressure changes by +0.83 and −0.76 GPa, which is a bulk modulus of 39.6 GPa. Each 1% of volume changes a by 0.20%, b by 0.47% and c by 0.33%.", "The r²SCAN+rVV10 gap changes by −13 meV when squeezed and by +14 meV when stretched, so dE/d ln V is 0.67 eV and dE/dP is −17.0 meV per GPa.", "The gap stays direct, so the least direct gap has nearly the same slope.", "A slope of under 1 eV in the volume is within the method's error, so even its sign is unsure."]}, "run_times": {"this_property": ["r²SCAN+rVV10 relaxation in a fixed cell, 6 runs (18 atoms, 80 k-points): from 57 s (5 steps) to 1.8 min (6 steps) on 16 vCPUs (AMD EPYC), summing to 7.1 min.", "r²SCAN+rVV10 single point with band energies, 3 runs (18 atoms, 20 k-points, bands at 21 k-points): 14 to 16 s each on 16 vCPUs (AMD EPYC), summing to 45 s.", "Together these used 2.1 vCPU-hours."]}}